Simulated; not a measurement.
{"formula": "La8RhIr3Au4", "space_group": "R-3m", "property": "Mössbauer parameters", "of": {"nucleus": "193Ir"}, "method": {"name": "r²SCAN", "program": "dft", "known_error": "These runs use's own PAW data, which differ from the ground state's."}, "notes": ["Spin–orbit coupling is left out, which can move the gradients at and beside Ir and Au. In our tests it moved some heavy elements' by next to nothing, and Bi's in Bi₂Se₃ by over half."], "structure": {"cell": {"a": 8.462, "c": 21.608}, "sites": [["La", "6c", 0, 0, 0.2609], ["La", "18h", 0.1661, 0.8339, 0.5941], ["Rh", "3a", 0, 0, 0], ["Ir", "9e", 0.5, 0, 0], ["Au", "3b", 0, 0, 0.5], ["Au", "9d", 0.5, 0, 0.5]], "relaxed_in": "r²SCAN", "starting_structure": "a calculated one from the Alexandria database"}, "values": {"sites": {"Ir": {"isomer_shift_mm_per_s": 3.69, "quadrupole_splitting_mm_per_s": -0.67, "Vzz_1e21_V_per_m2": -4.32, "asymmetry": 0.19, "Vzz_axis": "along c"}}}, "ground_state": {"method": "r²SCAN", "program": "dft", "energy_above_hull_meV_per_atom": 39, "magnetic_order": "none"}, "notes_on_the_results": {"notes": ["The parameters are for atoms at rest. Velocities are for the γ ray of 73 keV. The splitting has the sign of eQVzz, for the ground level's tabulated quadrupole moment Q of +751 mb (Stone, IAEA, INDC(NDS)-0833, 2021).", "At Ir, a coarser mesh of k-points changes the quadrupole splitting by 0.04 mm/s.", "By Löwdin's projections in the DFT code, Ir's d orbitals hold 8.18 electrons, and dxy + dx²−y² − (dxz + dyz)/2 − dz² is −0.03, with z along the axis of Vzz. These counts move charge from anions to cations, so they compare only between sites with like neighbours, and to about 0.03 electron. A positive imbalance makes Vzz more positive, but uneven p orbitals, which aren't counted, often outweigh it.", "The isomer shift is against Ir metal, from the density at the nucleus by a straight line that is fitted to the measured shifts of 7 sites. So few sites make the known error itself unsure, and five of them are complex ions, which we calculated in salts of our own choice."]}, "run_times": {"this_property": ["r²SCAN single point with electric field gradients (16 atoms, 432 k-points): 2.4 min on 4 vCPUs (Intel Xeon).", "r²SCAN single point with electric field gradients on a coarser k-mesh as a check (16 atoms, 6×6×6 k-mesh): 1.7 min on 4 vCPUs (Intel Xeon).", "r²SCAN single point (16 atoms, 8×8×8 k-mesh): 72 s on 16 vCPUs (Intel Xeon).", "Together these used 35 vCPU-minutes."]}}